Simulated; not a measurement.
{"formula": "Ni2CoSbO6", "space_group": "P1", "property": "altermagnetism and spin splitting", "method": {"name": "r²SCAN+U (U = 2.4 eV on Ni and 2.3 eV on Co)", "program": "dft", "known_error": "Its classing of a given order agreed with a second analysis for all 137 antiferromagnets in our tests, so it is as sure as the calculated order and structure."}, "notes": ["These values belong to the calculated collinear order, which may well not be the real one, and another order would have others.", "The values leave out spin–orbit coupling.", "The remaining notes are on the crystal's structure and ground state.", "In our tests on oxides, the gap in r²SCAN with a U missed measured ones by 0.5 eV on average, and was about as often too wide as too narrow.", "r²SCAN+U can choose the wrong magnetic order, or give one to a crystal that really has none."], "values": {"is_altermagnet": false, "largest_spin_moment_within_a_sphere_μB": 2.95}, "structure": {"cell": {"a": 5.073, "b": 5.128, "c": 5.429, "alpha": 90.69, "beta": 117.16, "gamma": 119.72}, "sites": [["Ni", "1a", 0, 0, 0], ["Ni", "1a", 0.0108, 0.5026, 0.5168], ["Co", "1a", 0.5968, 0.7965, 0.3873], ["Sb", "1a", 0.6035, 0.2996, 0.9046], ["O", "1a", 0.1001, 0.4092, 0.1929], ["O", "1a", 0.1164, 0.1996, 0.7015], ["O", "1a", 0.5022, 0.9138, 0.6949], ["O", "1a", 0.5001, 0.0958, 0.1958], ["O", "1a", 0.7793, 0.699, 0.1957], ["O", "1a", 0.7861, 0.5869, 0.7043]], "relaxed_in": "r²SCAN+U (U = 2.4 eV on Ni and 2.3 eV on Co)", "starting_structure": "a calculated one from the Alexandria database"}, "ground_state": {"method": "r²SCAN+U", "program": "dft", "energy_above_hull_meV_per_atom": 65, "magnetic_order": "antiferromagnetic", "kind_of_order_is_decided_in_this_method": false}, "notes_on_the_results": {"notes": ["In the calculated order, spins are parallel out to 3.01 Å, and opposed in all of the Co–Ni1 pairs at 3.40 Å and in all at 3.47 Å. An element's sites are numbered as they come in the structure. The real crystal's pattern can be another.", "It isn't an altermagnet, since a translation takes one spin's atoms to the other's, which makes the two spins' bands the same at every k-point. None of the orders that were searched is one."]}}